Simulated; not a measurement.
{"formula": "Sr2Bi", "space_group": "I4/mmm", "property": "Bader charges", "method": {"name": "r²SCAN+rVV10, with Bader's analysis of the density", "program": "our DFT code", "known_error": "In our tests on over 100 crystals, our DFT code's and VASP's mean charges of an element differed by 0.01 e in the median, and by about 0.3 e at most, in perchlorates, where our DFT code's match a calculation with all the electrons."}, "notes": ["Sites are numbered by element in the order of the structure's list, and are given only where an element's atoms differ by 0.05 e or more.", "A Bader charge is not an oxidation state: in a salt it's usually smaller, and in an alloy it also counts how the atoms share the space.", "Our own script averages the atoms' charges, and gives any maximum of the density on a bond between two like atoms of a non-metal or metalloid to those atoms.", "Electrons between the atoms, as in an electride, count as an atom's unless the density has a maximum there.", "The values leave out spin–orbit coupling."], "values": {"mean_charges_e": {"Sr": 1.21, "Bi": -2.09}, "charges_of_unlike_sites_e": {"Sr1": 1.07, "Sr2": 1.35}, "mean_basin_volumes_Å3": {"Sr": 24.4, "Bi": 62.6}, "electrons_outside_the_atoms_per_formula_unit": 0.32}, "structure": {"cell": {"a": 5.083, "c": 17.988}, "sites": [["Sr", "4c", 0, 0.5, 0], ["Sr", "4e", 0, 0, 0.1771], ["Bi", "4e", 0, 0, 0.3646]], "relaxed_in": "r²SCAN+rVV10", "starting_structure": "a calculated one from the Materials Project"}, "ground_state": {"method": "r²SCAN+rVV10", "program": "our DFT code", "energy_above_hull_meV_per_atom": 25, "magnetic_order": "none"}, "notes_on_the_results": {"notes": ["The density has maxima away from the nuclei, whose 0.32 electrons per formula unit belong to no atom.", "The basins leave out 4% of the cell, where the density is under 0.001 electrons per bohr³ or belongs to no atom."]}, "run_times": {"this_property": ["Our DFT code, r²SCAN+rVV10 single point with Bader charges (6 atoms, 392 k-points): 19 s on 4 vCPUs (Intel Xeon)."]}}